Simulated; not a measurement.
{"property": "formation energy and charge levels of a defect in a 2D semiconductor or insulator", "host": "monolayer HfS₂ (1T)", "formula": "HfS2", "defect": "an interstitial of Pd inside the layer", "symbol": "Pd_i", "series": ["Interstitials in monolayer HfS₂, with what is put in changing", "Monolayers with Pd as an interstitial, with the host changing"], "method": "Plane-wave PAW DFT, on a free-standing monolayer that repeats only in its plane, with no symmetry and no vibrations. r²SCAN+rVV10 made 8 rough relaxations in a cell of 36 sites at one k-point, from different sites, and from the lowest neutral shapes among 120 relaxations in a learned potential. The search had no starts from the learned potential PET-MAD. In 3,051 other cases its starts gave a neutral form over 0.1 eV (4% of a typical gap) below the other first starts' in 1.0%, and such a form of another defect in 2.4%. That test covered only neutral states.", "no_result": "No interstitial was found, since from every start the neutral atom came out of the layer or displaced another. In the lowest of their ends: One Pd lies 0.65 Å beyond the sheet's outer plane of atoms, in line with a site of S on the sheet's far side along the normal, with 3 S at 2.35 Å and 3 Hf at 2.90 Å.", "run_times": ["r²SCAN+rVV10 single point (36 atoms): 14 s on 4 vCPUs (AMD EPYC).", "r²SCAN+rVV10 rough relaxations of the search, up to eight in turn, in the DFT code, 2 runs (37 atoms): 67 to 490 s each on 4 vCPUs (AMD EPYC 9755).", "relaxations with a learned potential, and not DFT (37 atoms): 7 s on one shared H100."]}